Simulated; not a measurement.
{"formula": "PdCuZn2", "space_group": "Fm-3m", "property": "Bader charges", "method": {"name": "r²SCAN, with Bader's analysis of the density", "program": "our DFT code", "known_error": "In our tests on over 100 crystals, our DFT code's and VASP's mean charges of an element differed by 0.01 e in the median, and by about 0.3 e at most, in perchlorates, where our DFT code's match a calculation with all the electrons."}, "notes": ["A Bader charge is not an oxidation state: in a salt it's usually smaller, and in an alloy it also counts how the atoms share the space.", "Our own script averages the atoms' charges, and gives any maximum of the density on a bond between two like atoms of a non-metal or metalloid to those atoms.", "Electrons between the atoms, as in an electride, count as an atom's unless the density has a maximum there."], "caution": "The crystal's structure or ground state is in some doubt; see the notes after the results.", "values": {"mean_charges_e": {"Pd": -0.65, "Cu": -0.04, "Zn": 0.34}, "mean_basin_volumes_Å3": {"Pd": 17.1, "Cu": 12.6, "Zn": 11.7}}, "structure": {"cell": {"a": 5.97}, "sites": [["Pd", "4a", 0, 0, 0], ["Cu", "4b", 0.5, 0.5, 0.5], ["Zn", "8c", 0.25, 0.25, 0.25]], "relaxed_in": "r²SCAN", "starting_structure": "a calculated one from the Open Quantum Materials Database"}, "ground_state": {"method": "r²SCAN", "program": "our DFT code", "energy_above_hull_meV_per_atom": 25, "magnetic_order": "none"}, "notes_on_the_results": {"notes": ["The remaining notes are on the crystal's structure and ground state.", "Another structure of this formula, one from Alexandria in space group P4/mmm, lies 10 meV per atom below the crystal."]}, "run_times": {"this_property": ["Our DFT code, r²SCAN single point with Bader charges (4 atoms, 16×16×16 k-mesh): 12 s on 4 vCPUs (Intel Xeon)."]}}